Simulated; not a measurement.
{"formula": "MnSeO3", "space_group": "P2_1/c", "property": "phonon spectrum", "method": {"name": "harmonic phonons by finite displacements in r²SCAN+U", "program": "The DFT code for the forces and phonopy 4.13 for the dynamical matrices, with our own scripts for the force constants, their interpolation and the sums", "known_error": "In our tests of r²SCAN on magnetic insulators, mostly with a U, the highest optical frequency at Γ, without any longitudinal shift, was typically 1% from the measured one and at worst 35% (17 crystals), and the entropy, which lacks the spins' part, up to 22% too low (4). Those tests had phonopy's usual interpolation, and not this one, which hasn't been tested against measurement. It's least sure for the softest sound waves, which it can make too stiff or too soft, and so for the displacements, above all in layers, chains or molecules."}, "notes": ["The force constants are from frozen waves at 8 distinct wavevectors, on a superlattice that is at least 10 Å across. One further wave was calculated apart, and the interpolation doesn't use it.", "The LO–TO splitting is from Born charges and ε∞ found by perturbation theory with PBEsol+U, on the crystal as relaxed in PBEsol+U, with a U of 3.9 eV on Mn, so the longitudinal modes and the highest frequency are less sure than the rest.", "The optical frequencies at Γ are without the shift of the longitudinal modes.", "The sums over the modes are given whether or not the crystal survives to each temperature, and leave out anharmonicity, thermal expansion and the spins' part.", "An instability between the calculated wavevectors could be missed, as could a weak one to a uniform strain.", "The Debye temperature is that of a Debye spectrum with the same mean frequency, and can lie far from the usual one, which rests on the sound waves.", "Wavevectors q are in the reciprocal axes of the conventional cell.", "The remaining notes are on the crystal's structure and ground state.", "A real form can lie above another if it is made at high pressure or temperature. DFT can also misrank two forms, as r²SCAN puts rutile above anatase, and hcp Co above bcc.", "In our tests on oxides, the gap in r²SCAN with a U missed measured ones by 0.5 eV on average, and was about as often too wide as too narrow.", "r²SCAN+U can choose the wrong magnetic order, or give one to a crystal that really has none."], "caution": "Some of these results are doubtful; see the notes after them.", "structure": {"cell": {"a": 5.269, "b": 8.353, "c": 13.798, "beta": 98.89}, "sites": [["Mn", "4e", 0.0298, 0.2343, 0.2508], ["Mn", "4e", 0.4193, 0.0767, 0.6021], ["Se", "4e", 0.1331, 0.7177, 0.5034], ["Se", "4e", 0.4854, 0.5376, 0.3144], ["O", "4e", 0.0136, 0.2403, 0.8986], ["O", "4e", 0.1157, 0.2474, 0.091], ["O", "4e", 0.2291, 0.0446, 0.7406], ["O", "4e", 0.3087, 0.6082, 0.0016], ["O", "4e", 0.3302, 0.0633, 0.2756], ["O", "4e", 0.3567, 0.7244, 0.322]], "relaxed_in": "r²SCAN+U (U = 1.7 eV on Mn)", "starting_structure": "a measured one from the Crystallography Open Database"}, "values": {"has_imaginary_modes": null, "highest_frequency_cm-1": 887, "optical_frequencies_at_gamma_cm-1": [43, 49, 54, 59, 61, 62, 68, 68, 77, 80, 81, 82, 91, 95, 97, 98, 101, 102, 103, 107, 110, 110, 120, 124, 126, 126, 131, 137, 140, 144, 145, 150, 156, 157, 162, 164, 165, 168, 175, 176, 176, 179, 190, 190, 197, 205, 205, 205, 210, 212, 213, 215, 230, 233, 235, 235, 249, 253, 253, 258, 258, 258, 268, 273, 276, 286, 288, 308, 313, 352, 355, 365, 367, 383, 383, 396, 399, 401, 407, 411, 412, 435, 440, 446, 449, 462, 463, 473, 473, 496, 497, 503, 523, 658, 667, 680, 688, 710, 710, 714, 722, 725, 725, 728, 744, 755, 755, 769, 780, 812, 812, 816, 817, 856, 859, 868, 880], "highest_longitudinal_frequency_at_gamma_cm-1": 887, "frequencies_at_zone_boundary_cm-1": {"q = (1/2, 0, 0)": [16, 35, 44, 53, 59, 61, 68, 68, 71, 75, 77, 82, 89, 90, 92, 99, 100, 103, 105, 107, 114, 118, 118, 118, 121, 123, 124, 130, 131, 135, 136, 140, 145, 149, 150, 152, 155, 158, 161, 163, 164, 165, 166, 177, 180, 190, 193, 197, 197, 198, 200, 204, 207, 221, 222, 237, 240, 243, 244, 244, 254, 254, 255, 262, 266, 276, 280, 284, 290, 291, 291, 295, 356, 356, 362, 365, 384, 385, 392, 400, 401, 405, 410, 413, 441, 441, 450, 450, 454, 455, 466, 480, 498, 499, 501, 514, 656, 663, 695, 710, 711, 717, 722, 726, 731, 742, 743, 750, 756, 759, 775, 779, 811, 812, 815, 819, 860, 861, 862, 874], "q = (1/2, 0, 1/2)": [25, 25, 51, 51, 63, 63, 67, 67, 75, 75, 83, 83, 86, 86, 92, 92, 102, 102, 109, 109, 113, 113, 118, 118, 125, 125, 127, 127, 131, 131, 140, 140, 145, 145, 149, 149, 156, 156, 162, 162, 165, 165, 174, 174, 183, 183, 192, 192, 200, 200, 208, 208, 217, 217, 224, 224, 240, 240, 245, 245, 253, 253, 262, 262, 270, 270, 282, 282, 290, 290, 294, 294, 356, 356, 364, 364, 384, 384, 394, 394, 406, 406, 410, 410, 441, 441, 451, 451, 454, 454, 472, 472, 498, 498, 509, 509, 659, 659, 704, 704, 714, 714, 720, 720, 739, 739, 747, 747, 755, 755, 778, 778, 811, 811, 817, 817, 860, 860, 869, 869], "q = (0, 1/2, 1/2)": [28, 28, 42, 42, 46, 46, 57, 57, 66, 66, 70, 70, 80, 80, 85, 85, 89, 89, 100, 100, 100, 100, 116, 116, 118, 118, 123, 123, 135, 135, 136, 136, 147, 147, 153, 153, 162, 162, 166, 166, 173, 173, 175, 175, 191, 191, 193, 193, 202, 202, 204, 204, 215, 215, 220, 220, 238, 238, 242, 242, 253, 253, 256, 256, 269, 269, 278, 278, 296, 296, 300, 300, 358, 358, 364, 364, 394, 394, 396, 396, 401, 401, 416, 416, 441, 441, 447, 447, 468, 468, 470, 470, 504, 504, 505, 505, 668, 668, 686, 686, 719, 719, 720, 720, 723, 723, 742, 742, 766, 766, 780, 780, 814, 814, 814, 814, 864, 864, 866, 866], "q = (0, 0, 1/2)": [28, 28, 29, 29, 54, 54, 60, 60, 68, 68, 74, 74, 77, 77, 86, 86, 91, 91, 98, 98, 104, 104, 111, 111, 112, 112, 123, 123, 127, 127, 140, 140, 143, 143, 158, 158, 160, 160, 160, 160, 174, 174, 180, 180, 181, 181, 200, 200, 201, 201, 211, 211, 215, 215, 222, 222, 234, 234, 245, 245, 251, 251, 260, 260, 267, 267, 280, 280, 289, 289, 315, 315, 354, 354, 366, 366, 383, 383, 396, 396, 406, 406, 413, 413, 443, 443, 448, 448, 462, 462, 473, 473, 496, 496, 523, 523, 665, 665, 684, 684, 710, 710, 716, 716, 734, 734, 738, 738, 771, 771, 773, 773, 812, 812, 817, 817, 863, 863, 881, 881], "q = (0, 1/2, 0)": [30, 30, 40, 40, 46, 46, 56, 56, 64, 64, 68, 68, 80, 80, 85, 85, 91, 91, 96, 96, 106, 106, 116, 116, 121, 121, 123, 123, 132, 132, 141, 141, 146, 146, 153, 153, 162, 162, 165, 165, 170, 170, 181, 181, 188, 188, 192, 192, 198, 198, 207, 207, 212, 212, 229, 229, 237, 237, 241, 241, 248, 248, 262, 262, 267, 267, 275, 275, 295, 295, 301, 301, 358, 358, 365, 365, 393, 393, 397, 397, 401, 401, 417, 417, 436, 436, 451, 451, 467, 467, 471, 471, 500, 500, 507, 507, 668, 668, 685, 685, 717, 717, 722, 722, 726, 726, 742, 742, 765, 765, 779, 779, 813, 813, 814, 814, 858, 858, 871, 871], "q = (1/2, 1/2, 0)": [47, 47, 55, 55, 62, 62, 65, 65, 72, 72, 86, 86, 88, 88, 90, 90, 100, 100, 104, 104, 110, 110, 117, 117, 125, 125, 127, 127, 135, 135, 138, 138, 148, 148, 150, 150, 155, 155, 162, 162, 169, 169, 171, 171, 176, 176, 194, 194, 196, 196, 204, 204, 214, 214, 227, 227, 240, 240, 242, 242, 262, 262, 268, 268, 271, 271, 274, 274, 289, 289, 291, 291, 359, 359, 362, 362, 392, 392, 394, 394, 402, 402, 412, 412, 439, 439, 452, 452, 458, 458, 467, 467, 498, 498, 510, 510, 657, 657, 701, 701, 709, 709, 720, 720, 740, 740, 745, 745, 763, 763, 778, 778, 813, 813, 815, 815, 860, 860, 867, 867], "q = (1/2, 1/2, 1/2)": [51, 51, 51, 51, 64, 64, 69, 69, 73, 73, 82, 82, 89, 89, 92, 92, 97, 97, 105, 105, 108, 108, 118, 118, 125, 125, 133, 133, 133, 133, 134, 134, 146, 146, 152, 152, 152, 152, 159, 159, 165, 165, 172, 172, 182, 182, 194, 194, 199, 199, 203, 203, 220, 220, 220, 220, 239, 239, 242, 242, 262, 262, 270, 270, 271, 271, 274, 274, 289, 289, 291, 291, 359, 359, 362, 362, 392, 392, 392, 392, 404, 404, 411, 411, 439, 439, 452, 452, 460, 460, 464, 464, 502, 502, 507, 507, 657, 657, 701, 701, 708, 708, 726, 726, 731, 731, 748, 748, 764, 764, 778, 778, 813, 813, 815, 815, 863, 863, 864, 864]}, "dispersion_cm-1": {"(ζ, 0, 0)": {"ζ = 0": [0, 0, 0, 43, 49, 54, 59, 61, 62, 68, 68, 77, 80, 81, 82, 91, 95, "…", 818, 859, 860, 868, 880], "ζ = 1/4*": [15, 36, 41, 55, 56, 58, 61, 66, 68, 73, 76, 79, 86, 90, 92, "…", 818, 859, 860, 864, 877], "ζ = 1/2": [16, 35, 44, 53, 59, 61, 68, 68, 71, 75, 77, 82, 89, 90, 92, "…", 819, 859, 861, 862, 874]}, "(0, ζ, 0)": {"ζ = 0": [0, 0, 0, 43, 49, 54, 59, 61, 62, 68, 69, 77, 79, 81, 91, 94, 95, "…", 817, 856, 859, 868, 880], "ζ = 1/4*": [13, 25, 26, 41, 46, 56, 58, 58, 61, 64, 69, 79, 80, 81, 82, "…", 816, 856, 859, 868, 877], "ζ = 1/2": [30, 30, 40, 40, 46, 46, 56, 56, 64, 64, 68, 68, 80, 80, 85, 85, 91, 91, 96, 96, 106, 106, 116, 116, 121, 121, 123, 123, 132, 132, "…", 779, 779, 813, 813, 814, 814, 858, 858, 871, 871]}, "(0, 0, ζ)": {"ζ = 0": [0, 0, 0, 43, 49, 54, 59, 61, 62, 68, 68, 77, 81, 81, 82, 91, 95, 98, "…", 817, 859, 868, 880, 882], "ζ = 1/4*": [14, 15, 30, 40, 41, 55, 58, 64, 65, 70, 71, 76, 80, 81, 84, "…", 817, 860, 866, 881, 882], "ζ = 1/2": [28, 28, 29, 29, 54, 54, 60, 60, 68, 68, 74, 74, 77, 77, 86, 86, 91, 91, 98, 98, 104, 104, 111, 111, 112, 112, 123, 123, 127, 127, "…", 773, 773, 812, 812, 817, 817, 863, 863, 881, 881]}}, "density_of_states": {"bin_width_cm-1": 50, "percent_of_modes": [3, 13, 13, 12, 10, 9, 1, 7, 6, 5, 2, 0, 0, 3, 7, 4, 3, 3]}, "mean_frequency_cm-1": 335, "mean_frequency_by_element_cm-1": {"Mn": 182, "Se": 254, "O": 413}, "debye_temperature_of_the_mean_frequency_K": 643, "widest_gap_cm-1": 126, "branch_groups": [{"branches": 72, "range_cm-1": [0, 318], "kinetic_energy_percent": {"O": 43, "Mn": 32, "Se": 25}}, {"branches": 4, "range_cm-1": [352, 367], "kinetic_energy_percent": {"O": 77, "Se": 18}}, {"branches": 8, "range_cm-1": [383, 418], "kinetic_energy_percent": {"O": 87, "Se": 10}}, {"branches": 8, "range_cm-1": [435, 480], "kinetic_energy_percent": {"O": 87, "Se": 10}}, {"branches": 4, "range_cm-1": [496, 530], "kinetic_energy_percent": {"O": 84, "Se": 14}}, {"branches": 16, "range_cm-1": [656, 781], "kinetic_energy_percent": {"O": 84, "Se": 16}}, {"branches": 4, "range_cm-1": [811, 819], "kinetic_energy_percent": {"O": 90}}, {"branches": 4, "range_cm-1": [856, 887], "kinetic_energy_percent": {"O": 88, "Se": 12}}], "zero_point_energy_meV_per_atom": 62.3, "vibrational_free_energy_meV_per_atom": {"50 K": 62, "100 K": 59, "200 K": 46, "298 K": 25, "600 K": -75, "1000 K": -265}, "vibrational_entropy_J_per_K_mol_atoms": {"50 K": 2.6, "100 K": 7.7, "200 K": 16.9, "298 K": 24.0, "600 K": 39.1, "1000 K": 51.2}, "isochoric_heat_capacity_J_per_K_mol_atoms": {"50 K": 4.8, "100 K": 10.2, "200 K": 16.2, "298 K": 19.4, "600 K": 23.1, "1000 K": 24.2}, "isochoric_specific_heat_at_298_K_J_per_g_K": 0.534, "mean_on_site_force_constant_N_per_m": {"Mn": 132, "Se": 554, "O": 223}, "rms_displacement_along_one_axis_at_298_K_Å": null, "rms_displacement_along_one_axis_at_0_K_Å": null, "rms_displacement_by_axis_at_298_K_Å": null}, "ground_state": {"method": "r²SCAN+U", "program": "dft", "energy_above_hull_meV_per_atom": 6, "magnetic_order": "antiferromagnetic"}, "notes_on_the_results": {"notes": ["For the interpolation, each force constant, apart from the dipoles' part, which is summed by Ewald's method, is shared among its pair's periodic images, with weights that fall as the seventh power of their distance, and the shares are then adjusted to meet Born and Huang's conditions of rotational invariance and zero stress. That leaves the modes at the superlattice's own wavevectors as they were calculated.", "Calculated apart, the lowest mode is 10 cm⁻¹ at q = (1/4, 0, −1/4), where the interpolation gives 14.", "The zone's boundary is listed only where a wave doubles the cell. The softest mode there has 36% of its kinetic energy on Se, 35% on Mn and 28% on O, and moves the atoms mostly along b.", "A mode at Γ or on the zone's boundary is too soft, beside the calculation's noise, to be sure of its frequency or that it's real, so the displacements are unsettled and may be far off, and the sums at 50 to 200 K are less sure than the rest.", "The forces are those of its calculated antiferromagnetic order at 0 K.", "The dispersion's lines are in the reciprocal axes of the conventional cell, and run from Γ up to the wave that doubles the primitive cell. A point with * is interpolated, which is least sure for the lowest branches, and can make a real mode imaginary, or an imaginary one real. At ζ = 0 the longitudinal modes have their shift for that direction. Only the lowest and the highest modes are listed, and … stands for the rest.", "The remaining notes are on the crystal's structure and ground state.", "The crystal lies 6 meV per atom above another structure of this formula, a measured one (COD 7008301) in space group P2_1/c too but with its atoms arranged differently."]}, "run_times": {"this_property": ["r²SCAN+U single point, 302 runs (spin-polarised): from 32 s (40 atoms, 32 k-points) to 4.1 min (160 atoms, 6 k-points) on 16 vCPUs, summing to 8.6 h.", "PBEsol+U single point, 2 runs (40 atoms, spin-polarised): 22 s (20 k-points) and 80 s (72 k-points) on 16 vCPUs (AMD EPYC).", "PBEsol+U relaxation (40 atoms, 20 k-points, spin-polarised, 6 steps): 62 s on 16 vCPUs (AMD EPYC).", "PBEsol+U single point with band energies, 3 runs (40 atoms, 72 k-points, spin-polarised): from 1.8 min (bands at 21 k-points) to 3.1 min (bands at 90 k-points) on 16 vCPUs (AMD EPYC), summing to 7.2 min.", "PBEsol+U DFPT permittivity and Born charges with their ground state (40 atoms, 20 k-points, further k-points of its own for the field's response, spin-polarised): 2.3 min on 16 vCPUs (AMD EPYC).", "phonopy, phonon spectrum and thermal properties from given force constants (40 atoms): 15 s on 4 vCPUs (AMD EPYC).", "phonopy, phonon spectrum and thermal properties from given force constants (40 atoms): 2.4 min on 1 vCPU (Intel Xeon).", "phonopy, phonon density of states from given force constants (40 atoms): 30 s on 1 vCPU (Intel Xeon).", "phonopy, phonon dispersion from given force constants (40 atoms): 3 s on 1 vCPU (Intel Xeon).", "Together these used 141 vCPU-hours."]}}